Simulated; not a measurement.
{"material": "amorphous Al₀.₉Si₀.₁O₀.₉₄N₀.₄ on 4H-SiC", "family": "amorphous insulators on GaN and silicon carbide", "design": {"channel": "4H-SiC", "host": "Al", "guest": "Si", "share": 0.1, "nitrogen": 0.3}, "what": "one periodic stack of amorphous Al₀.₉Si₀.₁O₀.₉₄N₀.₄ and 4H-SiC(0001), with two interfaces", "formula": "Al46C120H24N24O55Si125", "method": "Quenched from the melt with the learned potential PET-MAD, and partly relaxed in r²SCAN with the channel's inner planes held. The barriers use this stack's line-up, HSE06 edges for the channel, and dielectric-dependent PBE0 edges for the vibrating glass. The channel is two mirrored halves, whose backs are capped with hydrogen and face each other across a gap.", "check_against_measurements": {"summary": "Barriers for holes were compared with 18 photoemission values from three groups, mostly of simple oxides on GaN. A change of insulator within one group's values was 0.63 eV off, against 1.03 eV for predicting no change, but among the metal oxides alone it was hardly better than predicting no change. Barriers for electrons failed the same check (1.6 eV off, no better than no change), and oxynitrides, the interface's own dipole and the other properties are unchecked.", "properties": {"barrier for holes": {"bar": "missed, with an error in a change of 0.63 eV, where 0.5 was allowed and predicting no change gives 1.03", "least_change_taken_as_resolved": "0.65 eV"}}, "failed": {"barrier for electrons": "an error in a change of 1.63 eV, against a bar of 0.50 and 1.60 for predicting no change"}}, "known_limit": "Against 12 measured cases on GaN and SiC, ten of this method's conduction edges were within about 0.8 eV, as often high as low. MgO's was about 3 eV too low, and that of an oxide of Al and Ti 1.5 eV too high. So a change in the barrier for electrons between insulators was no better than predicting none.", "caveats": ["By our own rule, a cell is partly crystallised if its cations' strongest Bragg peak is over half a perfect crystal's. Glassy ones have 0.15 to 0.4 of it, and some lie between.", "The hybrid's gaps of these glasses can miss those of real films by about 2 eV either way. Silica's is 9.9 eV against a measured 8.9 (Afanas'ev and Stesmans, 2000), and MgO's barriers on GaN are 2.3 eV for holes and 0.1 for electrons, against a measured 1.2 and 2.8 (Supardan and colleagues, 2019)."], "against_photoemission": "This very pair wasn't compared. In the check's Al₂O₃ on 4H-SiC, the insulator's conduction edge over the channel's valence edge is 0.82 eV below one group's measured value, and the barrier for holes is 0.71 eV above one group's measured value. Nitrogen moves the valence edge, and this design may miss by another amount.", "quench_ps": 13.8, "partly_crystallised": false, "strongest_bragg_peak_of_the_cations": 0.247, "barriers_ev": {"electrons": 1.503, "holes": 0.971}, "r2scan_gap_at_one_k_point_ev": 1.837, "largest_force_left_ev_angstrom": 0.063, "structure_from_learned_potential": {"lattice_angstrom": [[9.228, 5.328, 0.0], [-9.228, 5.328, 0.0], [0.0, 0.0, 44.628]], "sites_fractional": [["Si", 0.9991, 0.4994, 0.6128], ["Si", 0.1683, 0.8337, 0.614], ["Si", 0.0036, 0.0013, 0.6151], ["Si", 0.1677, 0.3303, 0.6159], ["Si", 0.3305, 0.6613, 0.6148], ["Si", 0.338, 0.1647, 0.6133], ["Si", 0.4959, 0.4969, 0.6137], ["Si", 0.6708, 0.8337, 0.613], ["Si", 0.5018, 0.9945, 0.6181], ["Si", 0.668, 0.3332, 0.6139], ["Si", 0.8295, 0.6632, 0.6132], ["Si", 0.8344, 0.1702, 0.616], ["C", 0.1663, 0.6667, 0.6005], ["C", 0.3369, 0.9965, 0.6007], ["C", 0.1685, 0.164, 0.6003], ["C", 0.3306, 0.4968, 0.6], ["C", 0.5009, 0.8304, 0.6011], ["C", 0.5022, 0.3335, 0.5994], ["C", 0.6655, 0.6653, 0.5996], ["C", 0.8375, 0.0039, 0.6013], ["C", 0.6658, 0.1635, 0.6015], ["C", 0.833, 0.4999, 0.5991], ["C", 0.9994, 0.8325, 0.6011], ["C", 0.0012, 0.3327, 0.6005], ["Si", 0.1667, 0.6667, 0.5577], ["Si", 0.3347, 0.9994, 0.5581], ["Si", 0.1668, 0.1662, 0.5579], ["Si", 0.3325, 0.4992, 0.5579], ["Si", 0.4999, 0.833, 0.5583], ["Si", 0.5005, 0.3334, 0.5575], ["Si", 0.6659, 0.6661, 0.5573], ["Si", 0.8345, 0.0017, 0.558], ["Si", 0.6661, 0.1655, 0.5585], ["Si", 0.8329, 0.4997, 0.5572], ["Si", 0.0002, 0.8337, 0.5578], ["Si", 0.0001, 0.3329, 0.558], ["C", 0.1667, 0.5, 0.5437], ["C", 0.3333, 0.8333, 0.5437], ["C", 0.1667, 1.0, 0.5437], ["C", 0.3333, 0.3333, 0.5437], ["C", 0.5, 0.6667, 0.5437], ["C", 0.5, 0.1667, 0.5437], ["C", 0.6667, 0.5, 0.5437], ["C", 0.8333, 0.8333, 0.5437], ["C", 0.6667, 1.0, 0.5437], ["C", 0.8333, 0.3333, 0.5437], ["C", 0.0, 0.6667, 0.5437], ["C", 0.0, 0.1667, 0.5437], ["Si", 0.1667, 0.5, 0.5012], ["Si", 0.3333, 0.8333, 0.5012], ["Si", 0.1667, 1.0, 0.5012], ["Si", 0.3333, 0.3333, 0.5012], ["Si", 0.5, 0.6667, 0.5012], ["Si", 0.5, 0.1667, 0.5012], ["Si", 0.6667, 0.5, 0.5012], ["Si", 0.8333, 0.8333, 0.5012], ["Si", 0.6667, 1.0, 0.5012], ["Si", 0.8333, 0.3333, 0.5012], ["Si", 0.0, 0.6667, 0.5012], ["Si", 0.0, 0.1667, 0.5012], ["C", 0.1667, 0.6667, 0.4871], ["C", 0.3333, 0.0, 0.4871], ["C", 0.1667, 0.1667, 0.4871], ["C", 0.3333, 0.5, 0.4871], ["C", 0.5, 0.8333, 0.4871], ["C", 0.5, 0.3333, 0.4871], ["C", 0.6667, 0.6667, 0.4871], ["C", 0.8333, 0.0, 0.4871], ["C", 0.6667, 0.1667, 0.4871], ["C", 0.8333, 0.5, 0.4871], ["C", 0.0, 0.8333, 0.4871], ["C", 0.0, 0.3333, 0.4871], ["Si", 0.1667, 0.6667, 0.4448], ["Si", 0.3333, 0.0, 0.4448], ["Si", 0.1667, 0.1667, 0.4448], ["Si", 0.3333, 0.5, 0.4448], ["Si", 0.5, 0.8333, 0.4448], ["Si", 0.5, 0.3333, 0.4448], ["Si", 0.6667, 0.6667, 0.4448], ["Si", 0.8333, 0.0, 0.4448], ["Si", 0.6667, 0.1667, 0.4448], ["Si", 0.8333, 0.5, 0.4448], ["Si", 0.0, 0.8333, 0.4448], ["Si", 0.0, 0.3333, 0.4448], ["C", 1.0, 0.5, 0.4308], ["C", 0.1667, 0.8333, 0.4308], ["C", 0.0, 0.0, 0.4308], ["C", 0.1667, 0.3333, 0.4308], ["C", 0.3333, 0.6667, 0.4308], ["C", 0.3333, 0.1667, 0.4308], ["C", 0.5, 0.5, 0.4308], ["C", 0.6667, 0.8333, 0.4308], ["C", 0.5, 1.0, 0.4308], ["C", 0.6667, 0.3333, 0.4308], ["C", 0.8333, 0.6667, 0.4308], ["C", 0.8333, 0.1667, 0.4308], ["Si", 1.0, 0.5, 0.3884], ["Si", 0.1667, 0.8333, 0.3884], ["Si", 0.0, 0.0, 0.3884], ["Si", 0.1667, 0.3333, 0.3884], ["Si", 0.3333, 0.6667, 0.3884], ["Si", 0.3333, 0.1667, 0.3884], ["Si", 0.5, 0.5, 0.3884], ["Si", 0.6667, 0.8333, 0.3884], ["Si", 0.5, 1.0, 0.3884], ["Si", 0.6667, 0.3333, 0.3884], ["Si", 0.8333, 0.6667, 0.3884], ["Si", 0.8333, 0.1667, 0.3884], ["C", 0.1667, 0.6667, 0.3742], ["C", 0.3333, 0.0, 0.3742], ["C", 0.1667, 0.1667, 0.3742], ["C", 0.3333, 0.5, 0.3742], ["C", 0.5, 0.8333, 0.3742], ["C", 0.5, 0.3333, 0.3742], ["C", 0.6667, 0.6667, 0.3742], ["C", 0.8333, 0.0, 0.3742], ["C", 0.6667, 0.1667, 0.3742], ["C", 0.8333, 0.5, 0.3742], ["C", 0.0, 0.8333, 0.3742], ["C", 0.0, 0.3333, 0.3742], ["H", 0.1667, 0.6667, 0.3503], ["H", 0.3333, 0.0, 0.3503], ["H", 0.1667, 0.1667, 0.3503], ["H", 0.3333, 0.5, 0.3503], ["H", 0.5, 0.8333, 0.3503], ["H", 0.5, 0.3333, 0.3503], ["H", 0.6667, 0.6667, 0.3503], ["H", 0.8333, 0.0, 0.3503], ["H", 0.6667, 0.1667, 0.3503], ["H", 0.8333, 0.5, 0.3503], ["H", 0.0, 0.8333, 0.3503], ["H", 0.0, 0.3333, 0.3503], ["Si", 0.9994, 0.509, 0.0023], ["Si", 0.1675, 0.8345, 0.0023], ["Si", 0.9962, 0.0038, 0.9984], ["Si", 0.1788, 0.3394, 0.9982], ["Si", 0.3331, 0.6661, 0.0011], ["Si", 0.3267, 0.1631, 0.9999], ["Si", 0.5056, 0.51, 0.003], ["Si", 0.6671, 0.8394, 0.9995], ["Si", 0.4967, 0.0057, 0.9981], ["Si", 0.6625, 0.3381, 0.0015], ["Si", 0.8316, 0.6718, 0.001], ["Si", 0.8313, 0.1783, 0.9948], ["C", 0.1679, 0.6689, 0.0158], ["C", 0.3327, 0.0024, 0.0148], ["C", 0.1634, 0.168, 0.0133], ["C", 0.3353, 0.5029, 0.0152], ["C", 0.4985, 0.8378, 0.0126], ["C", 0.4948, 0.334, 0.0139], ["C", 0.6697, 0.6754, 0.016], ["C", 0.8333, 0.0103, 0.0119], ["C", 0.6669, 0.1712, 0.0125], ["C", 0.8297, 0.5029, 0.0149], ["C", 0.0001, 0.8385, 0.0134], ["C", 0.0036, 0.3381, 0.0102], ["Si", 0.1672, 0.6671, 0.0574], ["Si", 0.3337, 0.0006, 0.0568], ["Si", 0.1657, 0.1667, 0.0561], ["Si", 0.3332, 0.5002, 0.0571], ["Si", 0.4997, 0.8344, 0.0558], ["Si", 0.4988, 0.3328, 0.0567], ["Si", 0.6674, 0.6686, 0.0573], ["Si", 0.8336, 0.0029, 0.0554], ["Si", 0.6673, 0.1669, 0.0558], ["Si", 0.8323, 0.5004, 0.0571], ["Si", 0.9998, 0.8348, 0.0563], ["Si", 0.0002, 0.3328, 0.0553], ["C", 0.1667, 0.5, 0.0704], ["C", 0.3333, 0.8333, 0.0704], ["C", 0.1667, 1.0, 0.0704], ["C", 0.3333, 0.3333, 0.0704], ["C", 0.5, 0.6667, 0.0704], ["C", 0.5, 0.1667, 0.0704], ["C", 0.6667, 0.5, 0.0704], ["C", 0.8333, 0.8333, 0.0704], ["C", 0.6667, 1.0, 0.0704], ["C", 0.8333, 0.3333, 0.0704], ["C", 0.0, 0.6667, 0.0704], ["C", 0.0, 0.1667, 0.0704], ["Si", 0.1667, 0.5, 0.1128], ["Si", 0.3333, 0.8333, 0.1128], ["Si", 0.1667, 1.0, 0.1128], ["Si", 0.3333, 0.3333, 0.1128], ["Si", 0.5, 0.6667, 0.1128], ["Si", 0.5, 0.1667, 0.1128], ["Si", 0.6667, 0.5, 0.1128], ["Si", 0.8333, 0.8333, 0.1128], ["Si", 0.6667, 1.0, 0.1128], ["Si", 0.8333, 0.3333, 0.1128], ["Si", 0.0, 0.6667, 0.1128], ["Si", 0.0, 0.1667, 0.1128], ["C", 0.1667, 0.6667, 0.127], ["C", 0.3333, 0.0, 0.127], ["C", 0.1667, 0.1667, 0.127], ["C", 0.3333, 0.5, 0.127], ["C", 0.5, 0.8333, 0.127], ["C", 0.5, 0.3333, 0.127], ["C", 0.6667, 0.6667, 0.127], ["C", 0.8333, 0.0, 0.127], ["C", 0.6667, 0.1667, 0.127], ["C", 0.8333, 0.5, 0.127], ["C", 0.0, 0.8333, 0.127], ["C", 0.0, 0.3333, 0.127], ["Si", 0.1667, 0.6667, 0.1693], ["Si", 0.3333, 0.0, 0.1693], ["Si", 0.1667, 0.1667, 0.1693], ["Si", 0.3333, 0.5, 0.1693], ["Si", 0.5, 0.8333, 0.1693], ["Si", 0.5, 0.3333, 0.1693], ["Si", 0.6667, 0.6667, 0.1693], ["Si", 0.8333, 0.0, 0.1693], ["Si", 0.6667, 0.1667, 0.1693], ["Si", 0.8333, 0.5, 0.1693], ["Si", 0.0, 0.8333, 0.1693], ["Si", 0.0, 0.3333, 0.1693], ["C", 1.0, 0.5, 0.1832], ["C", 0.1667, 0.8333, 0.1832], ["C", 0.0, 0.0, 0.1832], ["C", 0.1667, 0.3333, 0.1832], ["C", 0.3333, 0.6667, 0.1832], ["C", 0.3333, 0.1667, 0.1832], ["C", 0.5, 0.5, 0.1832], ["C", 0.6667, 0.8333, 0.1832], ["C", 0.5, 1.0, 0.1832], ["C", 0.6667, 0.3333, 0.1832], ["C", 0.8333, 0.6667, 0.1832], ["C", 0.8333, 0.1667, 0.1832], ["Si", 1.0, 0.5, 0.2257], ["Si", 0.1667, 0.8333, 0.2257], ["Si", 0.0, 0.0, 0.2257], ["Si", 0.1667, 0.3333, 0.2257], ["Si", 0.3333, 0.6667, 0.2257], ["Si", 0.3333, 0.1667, 0.2257], ["Si", 0.5, 0.5, 0.2257], ["Si", 0.6667, 0.8333, 0.2257], ["Si", 0.5, 1.0, 0.2257], ["Si", 0.6667, 0.3333, 0.2257], ["Si", 0.8333, 0.6667, 0.2257], ["Si", 0.8333, 0.1667, 0.2257], ["C", 0.1667, 0.6667, 0.2398], ["C", 0.3333, 0.0, 0.2398], ["C", 0.1667, 0.1667, 0.2398], ["C", 0.3333, 0.5, 0.2398], ["C", 0.5, 0.8333, 0.2398], ["C", 0.5, 0.3333, 0.2398], ["C", 0.6667, 0.6667, 0.2398], ["C", 0.8333, 0.0, 0.2398], ["C", 0.6667, 0.1667, 0.2398], ["C", 0.8333, 0.5, 0.2398], ["C", 0.0, 0.8333, 0.2398], ["C", 0.0, 0.3333, 0.2398], ["H", 0.1667, 0.6667, 0.2638], ["H", 0.3333, 0.0, 0.2638], ["H", 0.1667, 0.1667, 0.2638], ["H", 0.3333, 0.5, 0.2638], ["H", 0.5, 0.8333, 0.2638], ["H", 0.5, 0.3333, 0.2638], ["H", 0.6667, 0.6667, 0.2638], ["H", 0.8333, 0.0, 0.2638], ["H", 0.6667, 0.1667, 0.2638], ["H", 0.8333, 0.5, 0.2638], ["H", 0.0, 0.8333, 0.2638], ["H", 0.0, 0.3333, 0.2638], ["N", 0.8345, 0.2229, 0.8819], ["N", 0.9423, 0.282, 0.8184], ["Al", 0.3315, 0.9249, 0.6774], ["O", 0.2042, 0.0972, 0.7511], ["Al", 0.9153, 0.4147, 0.9355], ["Al", 0.6783, 0.5252, 0.9411], ["Si", 0.6271, 0.1841, 0.9443], ["N", 0.8117, 0.2141, 0.9507], ["N", 0.3467, 0.2443, 0.8043], ["N", 0.4172, 0.3286, 0.7016], ["Al", 0.7886, 0.1119, 0.806], ["Al", 0.5743, 0.4112, 0.7311], ["N", 0.5257, 0.2246, 0.7398], ["Al", 0.1588, 0.1391, 0.9386], ["Al", 0.7878, 0.9221, 0.8658], ["O", 0.5529, 0.9328, 0.8899], ["Al", 0.3723, 0.6361, 0.7964], ["Al", 0.5114, 0.3104, 0.8912], ["N", 0.1091, 0.2299, 0.9063], ["Al", 0.8012, 0.8455, 0.9383], ["O", 0.9944, 0.1535, 0.7095], ["Al", 0.354, 0.8091, 0.7436], ["Al", 0.318, 0.3913, 0.6781], ["N", 0.1966, 0.6063, 0.8059], ["Al", 0.8703, 0.89, 0.7795], ["Al", 0.6823, 0.3273, 0.8228], ["O", 0.5478, 0.1856, 0.8502], ["N", 0.098, 0.4798, 0.8638], ["O", 0.7059, 0.6797, 0.9186], ["Al", 0.3658, 0.1571, 0.8384], ["Al", 0.8567, 0.5974, 0.6834], ["O", 0.9903, 0.0052, 0.9602], ["Si", 0.193, 0.1825, 0.7819], ["O", 0.0079, 0.0053, 0.6538], ["O", 0.6903, 0.583, 0.7009], ["O", 0.1825, 0.8232, 0.9658], ["O", 0.5203, 0.9558, 0.755], ["Al", 0.8352, 0.542, 0.8798], ["Al", 0.1757, 0.8566, 0.8847], ["O", 0.3155, 0.6374, 0.9643], ["O", 0.3234, 0.7913, 0.7042], ["N", 0.1807, 0.337, 0.7714], ["Al", 0.1801, 0.4389, 0.8946], ["O", 0.9731, 0.4894, 0.6496], ["Al", 0.6224, 0.8559, 0.7488], ["O", 0.8653, 0.4347, 0.6981], ["O", 0.2724, 0.8031, 0.9183], ["O", 0.7005, 0.9708, 0.7135], ["N", 0.9696, 0.7662, 0.7046], ["O", 0.8147, 0.6639, 0.6503], ["O", 0.0017, 0.7046, 0.877], ["O", 0.6788, 0.8467, 0.9637], ["O", 0.0978, 0.4927, 0.9237], ["O", 0.8123, 0.4841, 0.9184], ["O", 0.3096, 0.6468, 0.6506], ["Al", 0.0759, 0.4096, 0.7916], ["Al", 0.0779, 0.9114, 0.6773], ["Al", 0.8223, 0.6967, 0.7345], ["O", 0.4919, 0.4183, 0.9202], ["Al", 0.3917, 0.7727, 0.8928], ["O", 0.4731, 0.4498, 0.7588], ["Al", 0.8532, 0.1094, 0.734], ["O", 0.6541, 0.3414, 0.9635], ["Al", 0.1416, 0.6478, 0.8427], ["O", 0.1689, 0.8461, 0.6516], ["O", 0.5711, 0.2032, 0.9116], ["O", 0.8196, 0.6707, 0.9647], ["N", 0.4768, 0.5704, 0.8137], ["O", 0.0012, 0.5032, 0.7657], ["Al", 0.6322, 0.6583, 0.6708], ["N", 0.6802, 0.341, 0.6533], ["O", 0.0598, 0.7437, 0.8187], ["Al", 0.9047, 0.1553, 0.9109], ["O", 0.2056, 0.9906, 0.8501], ["N", 0.4991, 0.9719, 0.6569], ["O", 0.9779, 0.985, 0.8597], ["O", 0.7964, 0.2368, 0.7425], ["Al", 0.3482, 0.6563, 0.6881], ["Si", 0.9371, 0.3425, 0.8534], ["Al", 0.6119, 0.1464, 0.7589], ["N", 0.4091, 0.6799, 0.7563], ["Al", 0.3807, 0.4973, 0.941], ["O", 0.5229, 0.5313, 0.9668], ["N", 0.4901, 0.0333, 0.9601], ["O", 0.2962, 0.1316, 0.9632], ["Al", 0.3266, 0.4788, 0.7454], ["N", 0.2407, 0.9948, 0.702], ["O", 0.2819, 0.789, 0.8638], ["Al", 0.0018, 0.171, 0.6713], ["O", 0.6673, 0.1866, 0.7977], ["N", 0.7978, 0.0136, 0.772], ["O", 0.8239, 0.9644, 0.9075], ["Si", 0.4797, 0.4248, 0.7969], ["O", 0.3459, 0.2434, 0.8711], ["N", 0.4931, 0.4889, 0.6524], ["Al", 0.6216, 0.9201, 0.6772], ["N", 0.1921, 0.0069, 0.9118], ["Al", 0.095, 0.6803, 0.7845], ["Al", 0.8615, 0.422, 0.7391], ["Al", 0.6654, 0.6408, 0.8261], ["O", 0.5346, 0.729, 0.6915], ["O", 0.7642, 0.5118, 0.7454], ["O", 0.6433, 0.485, 0.8746], ["Al", 0.5693, 0.5994, 0.8905], ["O", 0.8322, 0.4255, 0.849], ["O", 0.0577, 0.0363, 0.799], ["O", 0.2814, 0.4896, 0.7067], ["O", 0.3604, 0.1693, 0.6493], ["Al", 0.3033, 0.9749, 0.9411], ["N", 0.6443, 0.4636, 0.8104], ["O", 0.832, 0.7994, 0.815], ["Si", 0.8337, 0.3424, 0.6653], ["O", 0.715, 0.0089, 0.8406], ["N", 0.8416, 0.1869, 0.6564], ["O", 0.2035, 0.8128, 0.7574], ["Al", 0.3492, 0.1605, 0.7232], ["O", 0.7182, 0.76, 0.7523], ["O", 0.6905, 0.8357, 0.6502], ["N", 0.1629, 0.314, 0.6537], ["O", 0.9676, 0.8135, 0.7611], ["O", 0.2227, 0.34, 0.9617], ["N", 0.3841, 0.5876, 0.9029], ["Al", 0.1771, 0.6603, 0.9458], ["Al", 0.6431, 0.0895, 0.8689], ["Al", 0.1193, 0.8964, 0.7359], ["O", 0.6661, 0.7318, 0.8617], ["Al", 0.5071, 0.3221, 0.6666], ["O", 0.0013, 0.5401, 0.9663], ["Al", 0.0258, 0.897, 0.8287], ["Al", 0.1518, 0.1037, 0.8803]]}, "structure_after_r2scan": {"lattice_angstrom": [[9.228, 5.328, 0.0], [-9.228, 5.328, 0.0], [0.0, 0.0, 44.628]], "sites_fractional": [["Si", 0.9985, 0.4982, 0.6127], ["Si", 0.1677, 0.8323, 0.6137], ["Si", 0.0031, 0.999, 0.6148], ["Si", 0.1668, 0.3283, 0.6158], ["Si", 0.3297, 0.6595, 0.6147], ["Si", 0.3374, 0.1631, 0.6131], ["Si", 0.4948, 0.4948, 0.6136], ["Si", 0.67, 0.8317, 0.613], ["Si", 0.5009, 0.9923, 0.6181], ["Si", 0.6676, 0.3318, 0.6138], ["Si", 0.829, 0.662, 0.6131], ["Si", 0.834, 0.1689, 0.6157], ["C", 0.1659, 0.6654, 0.6004], ["C", 0.336, 0.9953, 0.6005], ["C", 0.1682, 0.1626, 0.6002], ["C", 0.3301, 0.4955, 0.5999], ["C", 0.5003, 0.8287, 0.6011], ["C", 0.5017, 0.3321, 0.5993], ["C", 0.6648, 0.6637, 0.5995], ["C", 0.8368, 0.0021, 0.6013], ["C", 0.6652, 0.1623, 0.6014], ["C", 0.8327, 0.4989, 0.599], ["C", 0.9988, 0.8308, 0.601], ["C", 0.0009, 0.3318, 0.6003], ["Si", 0.1666, 0.6665, 0.5578], ["Si", 0.3346, 0.9991, 0.5581], ["Si", 0.1668, 0.1659, 0.558], ["Si", 0.3324, 0.4989, 0.5579], ["Si", 0.4998, 0.8326, 0.5583], ["Si", 0.5005, 0.3333, 0.5574], ["Si", 0.6656, 0.6657, 0.5574], ["Si", 0.8344, 0.0014, 0.5581], ["Si", 0.6659, 0.1653, 0.5585], ["Si", 0.8327, 0.4996, 0.5572], ["Si", 0.0, 0.8333, 0.5579], ["Si", 0.0002, 0.3328, 0.558], ["C", 0.1667, 0.5, 0.5437], ["C", 0.3333, 0.8333, 0.5437], ["C", 0.1667, 1.0, 0.5437], ["C", 0.3333, 0.3333, 0.5437], ["C", 0.5, 0.6667, 0.5437], ["C", 0.5, 0.1667, 0.5437], ["C", 0.6667, 0.5, 0.5437], ["C", 0.8333, 0.8333, 0.5437], ["C", 0.6667, 1.0, 0.5437], ["C", 0.8333, 0.3333, 0.5437], ["C", 0.0, 0.6667, 0.5437], ["C", 0.0, 0.1667, 0.5437], ["Si", 0.1667, 0.5, 0.5012], ["Si", 0.3333, 0.8333, 0.5012], ["Si", 0.1667, 1.0, 0.5012], ["Si", 0.3333, 0.3333, 0.5012], ["Si", 0.5, 0.6667, 0.5012], ["Si", 0.5, 0.1667, 0.5012], ["Si", 0.6667, 0.5, 0.5012], ["Si", 0.8333, 0.8333, 0.5012], ["Si", 0.6667, 1.0, 0.5012], ["Si", 0.8333, 0.3333, 0.5012], ["Si", 0.0, 0.6667, 0.5012], ["Si", 0.0, 0.1667, 0.5012], ["C", 0.1667, 0.6667, 0.4871], ["C", 0.3333, 0.0, 0.4871], ["C", 0.1667, 0.1667, 0.4871], ["C", 0.3333, 0.5, 0.4871], ["C", 0.5, 0.8333, 0.4871], ["C", 0.5, 0.3333, 0.4871], ["C", 0.6667, 0.6667, 0.4871], ["C", 0.8333, 0.0, 0.4871], ["C", 0.6667, 0.1667, 0.4871], ["C", 0.8333, 0.5, 0.4871], ["C", 0.0, 0.8333, 0.4871], ["C", 0.0, 0.3333, 0.4871], ["Si", 0.1667, 0.6667, 0.4448], ["Si", 0.3333, 0.0, 0.4448], ["Si", 0.1667, 0.1667, 0.4448], ["Si", 0.3333, 0.5, 0.4448], ["Si", 0.5, 0.8333, 0.4448], ["Si", 0.5, 0.3333, 0.4448], ["Si", 0.6667, 0.6667, 0.4448], ["Si", 0.8333, 0.0, 0.4448], ["Si", 0.6667, 0.1667, 0.4448], ["Si", 0.8333, 0.5, 0.4448], ["Si", 0.0, 0.8333, 0.4448], ["Si", 0.0, 0.3333, 0.4448], ["C", 1.0, 0.5, 0.4308], ["C", 0.1667, 0.8333, 0.4308], ["C", 0.0, 0.0, 0.4308], ["C", 0.1667, 0.3333, 0.4308], ["C", 0.3333, 0.6667, 0.4308], ["C", 0.3333, 0.1667, 0.4308], ["C", 0.5, 0.5, 0.4308], ["C", 0.6667, 0.8333, 0.4308], ["C", 0.5, 1.0, 0.4308], ["C", 0.6667, 0.3333, 0.4308], ["C", 0.8333, 0.6667, 0.4308], ["C", 0.8333, 0.1667, 0.4308], ["Si", 1.0, 0.5, 0.3884], ["Si", 0.1667, 0.8333, 0.3884], ["Si", 0.0, 0.0, 0.3884], ["Si", 0.1667, 0.3333, 0.3884], ["Si", 0.3333, 0.6667, 0.3884], ["Si", 0.3333, 0.1667, 0.3884], ["Si", 0.5, 0.5, 0.3884], ["Si", 0.6667, 0.8333, 0.3884], ["Si", 0.5, 1.0, 0.3884], ["Si", 0.6667, 0.3333, 0.3884], ["Si", 0.8333, 0.6667, 0.3884], ["Si", 0.8333, 0.1667, 0.3884], ["C", 0.1667, 0.6667, 0.3742], ["C", 0.3333, 0.0, 0.3742], ["C", 0.1667, 0.1667, 0.3742], ["C", 0.3333, 0.5, 0.3742], ["C", 0.5, 0.8333, 0.3742], ["C", 0.5, 0.3333, 0.3742], ["C", 0.6667, 0.6667, 0.3742], ["C", 0.8333, 0.0, 0.3742], ["C", 0.6667, 0.1667, 0.3742], ["C", 0.8333, 0.5, 0.3742], ["C", 0.0, 0.8333, 0.3742], ["C", 0.0, 0.3333, 0.3742], ["H", 0.1667, 0.6667, 0.3503], ["H", 0.3333, 0.0, 0.3503], ["H", 0.1667, 0.1667, 0.3503], ["H", 0.3333, 0.5, 0.3503], ["H", 0.5, 0.8333, 0.3503], ["H", 0.5, 0.3333, 0.3503], ["H", 0.6667, 0.6667, 0.3503], ["H", 0.8333, 0.0, 0.3503], ["H", 0.6667, 0.1667, 0.3503], ["H", 0.8333, 0.5, 0.3503], ["H", 0.0, 0.8333, 0.3503], ["H", 0.0, 0.3333, 0.3503], ["Si", 0.9996, 0.507, 0.0019], ["Si", 0.1673, 0.8321, 0.0019], ["Si", 0.9963, 0.0015, 0.9983], ["Si", 0.179, 0.3378, 0.9979], ["Si", 0.3328, 0.6644, 0.0008], ["Si", 0.3259, 0.1607, 0.9997], ["Si", 0.505, 0.5076, 0.0026], ["Si", 0.6665, 0.8367, 0.9992], ["Si", 0.4963, 0.0032, 0.9981], ["Si", 0.6621, 0.3357, 0.0013], ["Si", 0.8316, 0.6703, 0.0006], ["Si", 0.8309, 0.1759, 0.9947], ["C", 0.1673, 0.6671, 0.0158], ["C", 0.3322, 0.0004, 0.0148], ["C", 0.1632, 0.1664, 0.0133], ["C", 0.3356, 0.5016, 0.0151], ["C", 0.4986, 0.8359, 0.0126], ["C", 0.4947, 0.3321, 0.0137], ["C", 0.6693, 0.673, 0.0158], ["C", 0.833, 0.0079, 0.0118], ["C", 0.6666, 0.1695, 0.0127], ["C", 0.8297, 0.5012, 0.0146], ["C", 0.0001, 0.8365, 0.0133], ["C", 0.0037, 0.3366, 0.0102], ["Si", 0.1671, 0.6668, 0.0572], ["Si", 0.3334, 0.0001, 0.0566], ["Si", 0.1656, 0.1664, 0.0559], ["Si", 0.3334, 0.4999, 0.0568], ["Si", 0.4997, 0.8339, 0.0557], ["Si", 0.4985, 0.3323, 0.0564], ["Si", 0.6673, 0.6682, 0.057], ["Si", 0.8335, 0.0025, 0.0553], ["Si", 0.6672, 0.1665, 0.0557], ["Si", 0.8322, 0.5002, 0.0567], ["Si", 0.9998, 0.8343, 0.0561], ["Si", 0.0004, 0.3325, 0.0551], ["C", 0.1667, 0.5, 0.0704], ["C", 0.3333, 0.8333, 0.0704], ["C", 0.1667, 1.0, 0.0704], ["C", 0.3333, 0.3333, 0.0704], ["C", 0.5, 0.6667, 0.0704], ["C", 0.5, 0.1667, 0.0704], ["C", 0.6667, 0.5, 0.0704], ["C", 0.8333, 0.8333, 0.0704], ["C", 0.6667, 1.0, 0.0704], ["C", 0.8333, 0.3333, 0.0704], ["C", 0.0, 0.6667, 0.0704], ["C", 0.0, 0.1667, 0.0704], ["Si", 0.1667, 0.5, 0.1128], ["Si", 0.3333, 0.8333, 0.1128], ["Si", 0.1667, 1.0, 0.1128], ["Si", 0.3333, 0.3333, 0.1128], ["Si", 0.5, 0.6667, 0.1128], ["Si", 0.5, 0.1667, 0.1128], ["Si", 0.6667, 0.5, 0.1128], ["Si", 0.8333, 0.8333, 0.1128], ["Si", 0.6667, 1.0, 0.1128], ["Si", 0.8333, 0.3333, 0.1128], ["Si", 0.0, 0.6667, 0.1128], ["Si", 0.0, 0.1667, 0.1128], ["C", 0.1667, 0.6667, 0.127], ["C", 0.3333, 0.0, 0.127], ["C", 0.1667, 0.1667, 0.127], ["C", 0.3333, 0.5, 0.127], ["C", 0.5, 0.8333, 0.127], ["C", 0.5, 0.3333, 0.127], ["C", 0.6667, 0.6667, 0.127], ["C", 0.8333, 0.0, 0.127], ["C", 0.6667, 0.1667, 0.127], ["C", 0.8333, 0.5, 0.127], ["C", 0.0, 0.8333, 0.127], ["C", 0.0, 0.3333, 0.127], ["Si", 0.1667, 0.6667, 0.1693], ["Si", 0.3333, 0.0, 0.1693], ["Si", 0.1667, 0.1667, 0.1693], ["Si", 0.3333, 0.5, 0.1693], ["Si", 0.5, 0.8333, 0.1693], ["Si", 0.5, 0.3333, 0.1693], ["Si", 0.6667, 0.6667, 0.1693], ["Si", 0.8333, 0.0, 0.1693], ["Si", 0.6667, 0.1667, 0.1693], ["Si", 0.8333, 0.5, 0.1693], ["Si", 0.0, 0.8333, 0.1693], ["Si", 0.0, 0.3333, 0.1693], ["C", 1.0, 0.5, 0.1832], ["C", 0.1667, 0.8333, 0.1832], ["C", 0.0, 0.0, 0.1832], ["C", 0.1667, 0.3333, 0.1832], ["C", 0.3333, 0.6667, 0.1832], ["C", 0.3333, 0.1667, 0.1832], ["C", 0.5, 0.5, 0.1832], ["C", 0.6667, 0.8333, 0.1832], ["C", 0.5, 1.0, 0.1832], ["C", 0.6667, 0.3333, 0.1832], ["C", 0.8333, 0.6667, 0.1832], ["C", 0.8333, 0.1667, 0.1832], ["Si", 1.0, 0.5, 0.2257], ["Si", 0.1667, 0.8333, 0.2257], ["Si", 0.0, 0.0, 0.2257], ["Si", 0.1667, 0.3333, 0.2257], ["Si", 0.3333, 0.6667, 0.2257], ["Si", 0.3333, 0.1667, 0.2257], ["Si", 0.5, 0.5, 0.2257], ["Si", 0.6667, 0.8333, 0.2257], ["Si", 0.5, 1.0, 0.2257], ["Si", 0.6667, 0.3333, 0.2257], ["Si", 0.8333, 0.6667, 0.2257], ["Si", 0.8333, 0.1667, 0.2257], ["C", 0.1667, 0.6667, 0.2398], ["C", 0.3333, 0.0, 0.2398], ["C", 0.1667, 0.1667, 0.2398], ["C", 0.3333, 0.5, 0.2398], ["C", 0.5, 0.8333, 0.2398], ["C", 0.5, 0.3333, 0.2398], ["C", 0.6667, 0.6667, 0.2398], ["C", 0.8333, 0.0, 0.2398], ["C", 0.6667, 0.1667, 0.2398], ["C", 0.8333, 0.5, 0.2398], ["C", 0.0, 0.8333, 0.2398], ["C", 0.0, 0.3333, 0.2398], ["H", 0.1667, 0.6667, 0.2638], ["H", 0.3333, 0.0, 0.2638], ["H", 0.1667, 0.1667, 0.2638], ["H", 0.3333, 0.5, 0.2638], ["H", 0.5, 0.8333, 0.2638], ["H", 0.5, 0.3333, 0.2638], ["H", 0.6667, 0.6667, 0.2638], ["H", 0.8333, 0.0, 0.2638], ["H", 0.6667, 0.1667, 0.2638], ["H", 0.8333, 0.5, 0.2638], ["H", 0.0, 0.8333, 0.2638], ["H", 0.0, 0.3333, 0.2638], ["N", 0.8355, 0.212, 0.8817], ["N", 0.9411, 0.2729, 0.818], ["Al", 0.33, 0.9186, 0.6774], ["O", 0.2055, 0.0887, 0.7512], ["Al", 0.9163, 0.4084, 0.9354], ["Al", 0.6787, 0.5169, 0.9408], ["Si", 0.6285, 0.1787, 0.9443], ["N", 0.8119, 0.2096, 0.9513], ["N", 0.3461, 0.2345, 0.8042], ["N", 0.4143, 0.3229, 0.7017], ["Al", 0.7875, 0.1024, 0.8057], ["Al", 0.5743, 0.4045, 0.7308], ["N", 0.5283, 0.2177, 0.7383], ["Al", 0.1562, 0.1257, 0.938], ["Al", 0.789, 0.912, 0.8655], ["O", 0.5515, 0.9224, 0.8896], ["Al", 0.3716, 0.6249, 0.796], ["Al", 0.5118, 0.3003, 0.8907], ["N", 0.1099, 0.2205, 0.9062], ["Al", 0.7983, 0.8329, 0.9385], ["O", 0.9913, 0.1439, 0.7092], ["Al", 0.3526, 0.8001, 0.7437], ["Al", 0.315, 0.3847, 0.6779], ["N", 0.1959, 0.5955, 0.8053], ["Al", 0.8694, 0.8816, 0.7794], ["Al", 0.682, 0.3175, 0.8226], ["O", 0.5479, 0.1756, 0.8503], ["N", 0.0988, 0.4695, 0.8632], ["O", 0.7013, 0.6691, 0.9183], ["Al", 0.3657, 0.1478, 0.8382], ["Al", 0.8552, 0.5919, 0.6829], ["O", 0.9905, 0.0002, 0.9603], ["Si", 0.1925, 0.1736, 0.7818], ["O", 0.0066, 0.0009, 0.6535], ["O", 0.6881, 0.5744, 0.7006], ["O", 0.1828, 0.819, 0.9655], ["O", 0.5178, 0.9467, 0.7554], ["Al", 0.8347, 0.5332, 0.8794], ["Al", 0.1744, 0.8465, 0.8845], ["O", 0.3144, 0.6371, 0.9645], ["O", 0.3233, 0.7856, 0.7041], ["N", 0.1796, 0.327, 0.7709], ["Al", 0.1799, 0.4301, 0.8944], ["O", 0.9704, 0.4871, 0.6495], ["Al", 0.6202, 0.8466, 0.7489], ["O", 0.8651, 0.429, 0.6981], ["O", 0.2727, 0.7961, 0.918], ["O", 0.6974, 0.9629, 0.7134], ["N", 0.9682, 0.7601, 0.7042], ["O", 0.8115, 0.6597, 0.6502], ["O", 0.9981, 0.6979, 0.8768], ["O", 0.6783, 0.842, 0.9634], ["O", 0.0978, 0.4864, 0.9232], ["O", 0.813, 0.4775, 0.9182], ["O", 0.3082, 0.6427, 0.6505], ["Al", 0.0745, 0.3992, 0.7911], ["Al", 0.076, 0.9064, 0.6772], ["Al", 0.8212, 0.689, 0.7345], ["O", 0.4905, 0.4056, 0.9201], ["Al", 0.3905, 0.7627, 0.8927], ["O", 0.472, 0.4402, 0.7588], ["Al", 0.8507, 0.1004, 0.7339], ["O", 0.6546, 0.3379, 0.9633], ["Al", 0.1426, 0.6372, 0.842], ["O", 0.1683, 0.8433, 0.6512], ["O", 0.5749, 0.1967, 0.9113], ["O", 0.8196, 0.6701, 0.9641], ["N", 0.4764, 0.5608, 0.8135], ["O", 0.0009, 0.4933, 0.7651], ["Al", 0.6312, 0.6524, 0.6707], ["N", 0.6802, 0.3398, 0.6532], ["O", 0.0606, 0.7346, 0.8182], ["Al", 0.9062, 0.1443, 0.9103], ["O", 0.2063, 0.981, 0.8499], ["N", 0.4977, 0.9677, 0.6568], ["O", 0.9788, 0.9757, 0.8595], ["O", 0.7953, 0.2282, 0.7424], ["Al", 0.3457, 0.6494, 0.688], ["Si", 0.9371, 0.3326, 0.8531], ["Al", 0.6103, 0.1377, 0.7586], ["N", 0.4088, 0.6705, 0.7559], ["Al", 0.382, 0.4811, 0.9399], ["O", 0.5232, 0.525, 0.9663], ["N", 0.4903, 0.03, 0.9601], ["O", 0.2947, 0.1262, 0.963], ["Al", 0.3255, 0.468, 0.745], ["N", 0.2386, 0.9882, 0.7018], ["O", 0.2797, 0.7771, 0.8637], ["Al", 0.9993, 0.166, 0.6711], ["O", 0.6653, 0.1765, 0.7974], ["N", 0.7959, 0.0042, 0.7717], ["O", 0.8245, 0.9533, 0.9075], ["Si", 0.4794, 0.4151, 0.7969], ["O", 0.346, 0.2341, 0.8708], ["N", 0.4905, 0.484, 0.6523], ["Al", 0.6165, 0.9117, 0.6775], ["N", 0.1917, 0.9977, 0.9116], ["Al", 0.094, 0.6695, 0.7841], ["Al", 0.8585, 0.4127, 0.7391], ["Al", 0.6653, 0.6307, 0.8257], ["O", 0.5317, 0.7211, 0.6913], ["O", 0.7642, 0.505, 0.7453], ["O", 0.6426, 0.4752, 0.8745], ["Al", 0.5682, 0.59, 0.8898], ["O", 0.832, 0.4151, 0.8491], ["O", 0.057, 0.027, 0.7989], ["O", 0.2778, 0.4824, 0.7064], ["O", 0.3615, 0.1678, 0.649], ["Al", 0.304, 0.9684, 0.9408], ["N", 0.6437, 0.4535, 0.8103], ["O", 0.8321, 0.7895, 0.8147], ["Si", 0.8325, 0.3389, 0.6653], ["O", 0.7161, 0.9994, 0.8405], ["N", 0.8419, 0.1856, 0.6559], ["O", 0.2005, 0.8017, 0.7569], ["Al", 0.3493, 0.1537, 0.7231], ["O", 0.7162, 0.7513, 0.752], ["O", 0.6876, 0.8309, 0.6502], ["N", 0.1602, 0.3094, 0.6535], ["O", 0.9665, 0.8072, 0.7605], ["O", 0.2233, 0.3373, 0.9617], ["N", 0.3837, 0.5765, 0.9025], ["Al", 0.1769, 0.6544, 0.9455], ["Al", 0.6435, 0.0793, 0.8688], ["Al", 0.1179, 0.8876, 0.7355], ["O", 0.6659, 0.7224, 0.8613], ["Al", 0.5065, 0.319, 0.6668], ["O", 0.0014, 0.5358, 0.9658], ["Al", 0.0263, 0.887, 0.8284], ["Al", 0.1525, 0.0946, 0.8799]]}, "definitions": "The barrier for holes is the channel's valence edge less the insulator's, and that for electrons is the insulator's conduction edge less the channel's. By our own rule, the glass's valence edge passes over one filled level for every 20 anions, which in oxides usually puts it 0.2 to 0.7 eV under the highest, and with nitrogen can put it further. Its conduction edge passes over up to as many empty levels that are spread over fewer than ten atoms.", "run_times": ["r²SCAN and HSE06 on the channel's crystal (8 atoms): 8 s on 16 vCPUs (Intel Xeon).", "melt, quench and vibrations of the glass with PET-MAD, 6 runs (129 atoms): 1,399 to 3,285 s each on 4 vCPUs (AMD EPYC, Intel Xeon).", "r²SCAN relaxation of the glass in the DFT code, 6 runs (129 atoms): 130 to 382 s each on 16 vCPUs (Intel Xeon).", "levels of the glass in the DFT code, once with HSE06 and twice with dielectric-dependent PBE0, 6 runs (129 atoms): 133 to 316 s each on 16 vCPUs (AMD EPYC, Intel Xeon).", "melt and quench of the insulator on the channel with PET-MAD, 10 runs (298 atoms): 818 to 1,655 s each on 16 vCPUs (AMD EPYC, Intel Xeon).", "r²SCAN relaxation of the stack in the DFT code, 10 runs (394 atoms): 141 to 521 s each on 16 vCPUs (AMD EPYC, Intel Xeon)."]}